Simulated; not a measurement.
{"formula": "Ni5SnSb", "space_group": "P4/mmm", "property": "optical response and colour of a metal", "method": {"name": "r²SCAN", "program": "dft", "known_error": "In our tests on 21 metals, its reflectance near 633 nm missed the measured one by 4 percentage points in the median, but by 19 to 28 in copper, TiN and AuAl₂, and in an earlier test by 38 in VN."}, "notes": ["The spectrum is that of independent particles, without local fields or spin–orbit coupling. The free electrons' damping isn't calculated, but taken as 0.1 eV. The transitions between bands are smeared by 0.1 eV, and their lifetimes, which would smooth peaks and dips, are left out.", "A reflectance is a flat surface's at normal incidence, and the colour is that of its mirror reflection in daylight. They and ε are means over polarisations. The film is free-standing and has that mean ε, and the sunlight is AM1.5G. The sphere is far smaller than the wavelength, and a value for a range is a mean over photon energy.", "The lowest plasmon is taken as the first energy at which ε₁ rises through zero with an ε₂ under 2, or under 5 if that zero is sharp. The strongest peak of energy loss can lie far higher. Over 8 eV ε₁ often grazes zero, so the plasmon can be many eV wide, and another zero could have counted. Its energy hasn't been tested against measurement."], "values": {"unscreened_plasma_energy_of_free_electrons_eV": 3.94, "least_unscreened_plasma_energy_over_polarisations_eV": 3.6, "polarisation_of_plasmon_and_onset": "along c", "lowest_plasmon_eV": 16.63, "interband_onset_eV": null, "reflectance_percent": {"450 nm": 50, "550 nm": 59, "633 nm": 66, "650 nm": 66}, "permittivity_at_633_nm": {"ε1": -11, "ε2": 16}, "interband_ε2": {"0.5 eV": 54, "0.75 eV": 71, "1 eV": 60, "1.25 eV": 46, "1.5 eV": 28, "2 eV": 15, "3 eV": 8.1, "5 eV": 7.8}, "plasmonic_quality_−ε1/ε2_at_633_nm": 0.67, "colour_CIELAB": {"L*": 81, "a*": 3, "b*": 10, "C*": 11}, "sunlight_absorbed_by_an_opaque_piece_percent": 36, "daylight_through_a_10_nm_film_percent": 33, "width_of_hyperbolic_range_eV": 0.0, "absorption_of_a_small_sphere_in_water_um2_per_um3": {"400 to 700 nm": 23, "700 to 1350 nm": 3.8}, "mean_interband_ε2_from_800_to_2500_nm": 53}, "structure": {"cell": {"a": 3.716, "c": 7.037}, "sites": [["Ni", "1a", 0, 0, 0], ["Ni", "4i", 0, 0.5, 0.2564], ["Sn", "1c", 0.5, 0.5, 0], ["Sb", "1b", 0, 0, 0.5]], "relaxed_in": "r²SCAN", "starting_structure": "a calculated one from the Open Quantum Materials Database"}, "ground_state": {"method": "r²SCAN", "program": "dft", "energy_above_hull_meV_per_atom": 61, "magnetic_order": "none"}, "notes_on_the_results": {"notes": ["The free electrons' plasma energy is 3.94 eV (3.6 across c and 4.6 along c). The plasmon is given for light polarised along c, where the crystal conducts best. That polarisation's ε₁ first rises through zero at 4.68 eV, but with an ε₂ of 8.0 that is too damped to count as a plasmon. The lowest zero that is sharp, or has little loss, is the plasmon at 16.63 eV.", "Up to 8 eV, the mean ε₂ of the transitions between bands has local peaks of 72 at 0.8 eV and 10 at 4.4 eV. For light polarised along c, the ε₂ of the transitions between bands is already over 1 at 0.3 eV, the lowest energy that is looked at, so no onset is given. A clear window, in which it stays under 1 just above the plasmon, is looked for only where the plasmon lies under 5 eV.", "At 633 nm, depending on the polarisation, it reflects 64% across c and 70% along c, a contrast of 6 points.", "Between 0.5 and 5 eV, a small sphere of it in water absorbs with its most prominent peak at 3.12 eV, where its cross-section for each volume is 40 μm² per μm³ and ε is −0.66 + 7.1i for the polarisation that absorbs most. By 5 eV that cross-section has risen further, to 59. The sphere's plasmon needs ε₁ near −3.5 and a small ε₂.", "From 3.20 eV to 4.45 eV, ε₁ is negative for one polarisation and positive for another, and that is the widest of several such stretches. But to count as hyperbolic it has to be larger in size than ε₂ in both, and no such range is 0.05 eV wide. Within that stretch it comes nearest at 3.64 eV, where ε is 2.1 + 8.0i across c and −1.2 + 9.2i along c."]}, "run_times": {"this_property": ["r²SCAN single point with independent-particle optics (7 atoms, 576 k-points, 117 bands, k·p interpolation between the k-points): 1.7 min on 4 vCPUs (AMD EPYC)."]}}